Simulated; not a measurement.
{"formula": "CoPdGa2", "space_group": "P4/mmm", "property": "relaxed structure and formation energy", "method": {"name": "r²SCAN", "program": "dft", "known_error": "On magnetic metals in our tests, it missed measured formation enthalpies by 0.08 eV per atom and volumes by 2% on average. Its competing phases and elements may have used any of our builds. Put on one zero, their energies agreed within 0.13 meV per atom in nine of ten, but about one magnetic run in fifty ended in another state."}, "notes": ["The hull is built from a list of measured and predicted phases of these elements, in the same method. Most of those were relaxed by a learned potential and then loosely by DFT, which in a few left the potential's cell as it was.", "In our tests the cohesive energies of 22 transition metals missed by 0.4 eV per atom on average, and a compound carries its elements' errors in proportion.", "The states at the Fermi level are averaged over about 0.1 eV.", "Our list of phases has no other structure of this formula, so none was compared.", "r²SCAN puts the magnetic metals Cr, Fe and Co too low in energy beside many of their compounds, so one that has been made can seem unstable, most of all where that element is among its competing phases. In our tests, the formation energies of CoSb, Co₂P, Zr₂Co, HfCo₂, FeGe, FeSi and Cr₃Si lay about 0.1 to 0.2 eV per atom above measured ones, but those of Pt's alloys with Cr or Fe (CrPt₃, FePt, FePt₃ and Fe₃Pt) lay about as far below.", "r²SCAN can give a metal moments that are too large, or that the real one lacks, and can choose the wrong order."], "structure": {"cell": {"a": 2.962, "c": 5.977}, "sites": [["Co", "1a", 0, 0, 0], ["Pd", "1b", 0, 0, 0.5], ["Ga", "2h", 0.5, 0.5, 0.2258]], "relaxed_in": "r²SCAN", "before_relaxation": {"source": "a calculated one from the Alexandria database", "space_group": "P4/mmm", "cell": {"a": 2.827, "c": 6.735}, "sites": [["Co", "1a", 0, 0, 0], ["Pd", "1b", 0, 0, 0.5], ["Ga", "2h", 0.5, 0.5, 0.2257]]}}, "values": {"formation_energy_eV_per_atom": -0.375, "energy_above_hull_meV_per_atom": 47, "cohesive_energy_eV_per_atom": 4.0, "band_gap_eV": 0.0, "states_at_fermi_level_per_eV_per_atom": 0.31, "unenhanced_sommerfeld_coefficient_mJ_per_K2_per_mol_of_atoms": 0.73, "density_g_per_cm3": 9.65, "volume_Å3_per_atom": 13.11, "magnetic_order": "ferromagnetic", "kind_of_order_is_decided_in_this_method": true, "net_moment_μB_per_formula_unit": 1.0, "dimensions_of_bonding": 3, "is_polar": false, "nearest_neighbours_Å": {"Co–Ga": 2.49, "Pd–Ga": 2.66}, "neighbours": {"Co": "8 Ga at 2.49 Å, 4 Co at 2.96 Å and 2 Pd at 2.99 Å", "Pd": "8 Ga at 2.66 Å, 4 Pd at 2.96 Å and 2 Co at 2.99 Å", "Ga": "4 Co at 2.49 Å, 4 Pd at 2.66 Å and 5 Ga (1 at 2.70 and 4 at 2.96 Å)"}, "lowest_mixture_of_other_formulas": [{"formula": "CoGa", "space_group": "Pm-3m", "share_of_atoms": 0.5, "formation_energy_eV_per_atom": -0.189, "structure_is_from": "the Materials Project"}, {"formula": "PdGa", "space_group": "P2_13", "share_of_atoms": 0.5, "formation_energy_eV_per_atom": -0.656, "structure_is_from": "the Materials Project"}], "energy_above_that_mixture_meV_per_atom": 47}, "notes_on_the_results": {"notes": ["DFT reaches this structure both by itself and after a learned potential has taken the relaxation's first steps. No distortion of lower symmetry was looked for, except any that an order of spins or orbitals brings, so the crystal may be unstable against one.", "The formation energy is relative to ferromagnetic fcc Co (lower in r²SCAN than its usual form), fcc Pd (ferromagnetic in r²SCAN, unlike the real metal; the moments lower that metal by about 10 meV per Pd atom) and α-Ga."]}, "run_times": {"relaxation_and_ground_state": ["The learned potential PET-OMat, first guess at the structure, which DFT may not use (4 atoms): 9 s on 4 vCPUs (AMD EPYC).", "r²SCAN single point, 17 runs: from 4 s (4 atoms, 192 k-points, spin-polarised) to 27 s (16 atoms, 144 k-points, spin-polarised, light settings) on 4 vCPUs, summing to 2.9 min.", "r²SCAN single point, 4 runs (spin-polarised): from 14 s (16 atoms, 150 k-points, light settings) to 39 s (16 atoms, 968 k-points) on 16 vCPUs (AMD EPYC), summing to 90 s.", "r²SCAN relaxation, 3 runs (4 atoms, spin-polarised): from 8 s (256 k-points, 9 steps) to 13 s (294 k-points, 4 steps) on 4 vCPUs (AMD EPYC), summing to 30 s.", "r²SCAN relaxation, 4 runs (spin-polarised): from 11 s (8 atoms, 392 k-points, 5 steps) to 21 s (16 atoms, 196 k-points, 5 steps) on 16 vCPUs (AMD EPYC), summing to 70 s.", "r²SCAN single point (8 atoms, 294 k-points, spin-polarised, light settings): 72 s on 4 vCPUs (AMD EPYC).", "r²SCAN single point with band energies (4 atoms, 3,872 k-points, bands at 364 k-points, spin-polarised): 13 s on 16 vCPUs (AMD EPYC).", "Together these used 65 vCPU-minutes."]}}